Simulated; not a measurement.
{"formula": "CdGa4As4Se", "space_group": "R3m", "property": "dielectric response", "method": {"name": "r²SCAN perturbation theory, at 0 K", "program": "dft", "known_error": "In our tests against measurements, in r²SCAN, electronic permittivities of main-group and closed-shell compounds were typically 4% too high (65 crystals), and static ones under 20 were 4% off (85, mostly measured at room temperature)."}, "notes": ["In our tests on crystals that have gaps under 1.5 eV and no Pb or Bi, the electronic permittivity was up to 40% off.", "The indices and the reflectance, at normal incidence, hold well below the gap and above the vibrations, and the polarisability is by Clausius and Mossotti's relation. A single permittivity is a mean over directions, and the single index and the reflectance follow from the mean electronic permittivity. The principal indices are listed lowest first, and the birefringence is their spread.", "Tensors have x along a and y in the plane of a and b, and a Born tensor is that of the atom at its site's listed position, with a row for each direction of the field. An element's sites are numbered in the structure's order.", "The listed frequencies are harmonic, at Γ and transverse, with each degenerate set given once. Stability away from Γ wasn't calculated.", "The static permittivity is for a cell that keeps its shape, so it leaves out any part from a piezoelectric strain."], "caution": "Some of these results are doubtful; see the notes after them.", "structure": {"cell": {"a": 4.042, "c": 50.452}, "sites": [["Cd", "3a", 0, 0, 0], ["Ga", "3a", 0, 0, 0.1964], ["Ga", "3a", 0, 0, 0.4004], ["Ga", "3a", 0, 0, 0.5941], ["Ga", "3a", 0, 0, 0.7984], ["As", "3a", 0, 0, 0.0513], ["As", "3a", 0, 0, 0.2453], ["As", "3a", 0, 0, 0.4493], ["As", "3a", 0, 0, 0.8473], ["Se", "3a", 0, 0, 0.6422]], "relaxed_in": "r²SCAN", "starting_structure": "a calculated one from the Materials Project"}, "values": {"static_permittivity": 13.4, "electronic_permittivity": 10.9, "ionic_permittivity": 2.47, "refractive_index": 3.3, "principal_refractive_indices": [3.278, 3.313, 3.313], "birefringence": 0.036, "reflectance_below_the_gap": 0.286, "electronic_polarisability_Å3_per_formula_unit": 43.6, "static_permittivity_tensor": [[13.3, 0, 0], [0, 13.3, 0], [0, 0, 13.4]], "electronic_permittivity_tensor": [[11.0, 0, 0], [0, 11.0, 0], [0, 0, 10.7]], "born_charges_e": [{"site": "Cd", "mean": 2.2, "tensor": [[1.94, 0, 0], [0, 1.94, 0], [0, 0, 2.7]]}, {"site": "Ga1", "mean": 2.11, "tensor": [[2.16, 0, 0], [0, 2.16, 0], [0, 0, 2.01]]}, {"site": "Ga2", "mean": 2.11, "tensor": [[2.21, 0, 0], [0, 2.21, 0], [0, 0, 1.9]]}, {"site": "Ga3", "mean": 2.5, "tensor": [[2.34, 0, 0], [0, 2.34, 0], [0, 0, 2.8]]}, {"site": "Ga4", "mean": 2.12, "tensor": [[2.17, 0, 0], [0, 2.17, 0], [0, 0, 2.02]]}, {"site": "As1", "mean": -2.08, "tensor": [[-2.28, 0, 0], [0, -2.28, 0], [0, 0, -1.68]]}, {"site": "As2", "mean": -2.16, "tensor": [[-2.28, 0, 0], [0, -2.28, 0], [0, 0, -1.93]]}, {"site": "As3", "mean": -2.11, "tensor": [[-2.17, 0, 0], [0, -2.17, 0], [0, 0, -1.99]]}, {"site": "As4", "mean": -2.11, "tensor": [[-2.16, 0, 0], [0, -2.16, 0], [0, 0, -2.01]]}, {"site": "Se", "mean": -2.58, "tensor": [[-1.96, 0, 0], [0, -1.96, 0], [0, 0, -3.82]]}], "infrared_active_frequencies_cm-1": [35, 41, 54, 62, 97, 99, 165, 167, 181, 224, 243, 251, 251, 254, 257, 261, 267, 272], "permittivity_that_each_adds": [0.04, 0.01, 0.0, 0.0, 0.01, 0.02, 0.39, 0.08, 0.01, 0.13, 0.02, 0.53, 0.14, 0.01, 0.11, 0.88, 0.08, 0.0], "other_optical_frequencies_cm-1": [], "highest_polar_longitudinal_frequency_cm-1": 280}, "ground_state": {"method": "r²SCAN", "program": "dft", "energy_above_hull_meV_per_atom": 24, "magnetic_order": "none"}, "notes_on_the_results": {"notes": ["The k-mesh may be coarse for the vibrations. It wasn't refined further, since a small error in their forces would change the static permittivity by under 4%.", "The least direct gap is only 0.75 eV in r²SCAN, whose gaps are usually too narrow, so the electronic permittivity and the figures that follow from it may be too large. In our tests r²SCAN's ε∞ was 7% above measurement in GaAs, but 29% in Cu₂O, whose band edge has d states.", "Of the 2.47 that the ions add to the mean permittivity, 0.88 comes from the vibration at 261 cm⁻¹ (kinetic energy 51% Ga and 49% As), 0.53 from that at 251 cm⁻¹ (54% Ga, 34% As and 12% Se) and 0.39 from that at 165 cm⁻¹ (65% Se and 35% Cd). The polar vibrations' mean frequency, weighted by what each adds and taken over inverse squares, is 225 cm⁻¹. That leaves out those under 165 cm⁻¹, which together add only 0.09.", "The lowest optical vibration's kinetic energy is 45% Cd, 24% Se, 16% As and 15% Ga, and the highest one's 53% Ga, 35% As and 12% Se.", "The remaining notes are on the crystal's structure and ground state.", "At its size, the gap in r²SCAN is typically 20 to 40% too narrow, by our tests, and can be under half the real one."]}, "run_times": {"this_property": ["r²SCAN DFPT Γ-point phonons, permittivity and Born charges with their ground state (10 atoms, 196 k-points, further k-points of its own for the field's response): 2.5 min on 16 vCPUs (AMD EPYC)."]}}